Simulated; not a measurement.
{"material": "amorphous Nb₆₁Ge₂₅Ga₁₄ oxide", "family": "optical oxide films and glasses", "design": {"base": "Nb", "second": "Ga", "second_percent": 14, "third": "Ge", "third_percent": 25, "fourth": null, "fourth_percent": 0}, "nominal_atomic_percent": {"Ga": 4.33, "Ge": 7.73, "Nb": 18.86, "O": 69.09}, "method": "One cell of this glass, which learned potentials quenched from the melt and DFT then relaxed. One cell's values scatter about the glass's. Springs kept the hot anions from pairing. So fast a quench leaves more disorder than a real glass has, and the composition may really crystallise or unmix. VASP then calculated the cells in r²SCAN+rVV10 at one k-point, without spin. A cell counts as relaxed if no force is over 0.15 eV/Å. A learned potential proposes how the ions follow a strain or a field, and directions in which it slides are pinned. That can leave one cell's modulus a fifth too high. The moduli are Voigt's averages, an upper bound. Neighbours are counted within 1.32 times the cation's usual distance to its three nearest anions, and their means are over the cations. The mean bond length averages each kind of bond's median. The formation energy is from the elements' crystals and molecules, whose runs had their own cutoff and k-meshes, with no correction. The electrons' responses are plain r²SCAN's. The spectrum is of independent electrons on a finer mesh, with the empty bands raised by HSE06's shift. Tauc's line is fitted where α is 30,000 to 200,000 per cm, and no gap is given where it ends well below the cells' lowest transitions. The index is at 633 nm, from ε∞ in a finite field, with that spectrum's dispersion.", "check_against_measurements": {"summary": "Against measurements on dense films and bulk glasses of oxides and oxynitrides, this method's mean error, and its root-mean-square error in a change, were: density 1% low and 5% (45 cases); Young's modulus 18% low and 21% (29 cases); index 1% high and 3% (34 cases); dielectric constant κ 3% low and 37% (76 cases); Tauc gap 13% low and 23% (31 cases, and 1 with no value). Over amorphous materials of all sorts, they were 1% high and 2% for 50 bond lengths, and 1% high and 13% for 53 coordination numbers. No formation energy or thermal conductivity was compared.", "properties": {"density": {"bar": "met", "least_change_taken_as_resolved": "12%"}, "Young's modulus": {"bar": "missed, with an error in a change of 21% (23% among films), against a bar of 11% and 64% for predicting no change", "least_change_taken_as_resolved": "26%"}, "refractive index": {"bar": "missed, with an error in a change of 4.1% among films, against a bar of 3.5% and 19% for predicting no change", "least_change_taken_as_resolved": "7%"}, "dielectric constant κ": {"bar": "missed, with an error in a change of 37% (45% among films), against a bar of 15% and 90% for predicting no change", "least_change_taken_as_resolved": "57%"}, "Tauc gap": {"bar": "missed, with an error in a change of 23%, against a bar of 9% and 39% for predicting no change", "least_change_taken_as_resolved": "26%"}, "mean bond length": {"bar": "missed, with an error in a change of 2.7% among films, against a bar of 2% and 22% for predicting no change", "least_change_taken_as_resolved": "4%"}, "mean coordination number": {"bar": "missed, with an error in a change of 13% (15% among films), against a bar of 10% and 69% for predicting no change", "least_change_taken_as_resolved": "17%"}}}, "atoms_in_the_cell": {"Ga": 5, "Ge": 7, "Nb": 19, "O": 69}, "density_g_per_cm3": 4.402, "youngs_modulus_gpa": 66.088, "mean_coordination": 5.194, "mean_bond_length_angstrom": 1.912, "formation_energy_ev_per_atom": -2.507, "static_dielectric_constant": 16.371, "refractive_index": 2.037, "tauc_gap_ev": 4.309, "bulk_modulus_gpa": 56.429, "shear_modulus_gpa": 25.325, "electronic_dielectric_constant": 3.965, "hse06_gap_between_levels_at_gamma_ev": 4.52, "failures": [], "structure_from_the_learned_potential": {"cubic_cell_side_angstrom": 11.296, "positions_angstrom": {"Ga": [[8.259, 2.621, 1.645], [5.684, 10.989, 8.632], [6.469, 11.091, 5.523], [9.698, 7.219, 8.207], [3.754, 8.157, 2.431]], "Ge": [[5.243, 5.183, 2.734], [7.643, 4.061, 4.323], [0.001, 2.056, 2.127], [6.676, 0.286, 0.302], [9.973, 3.846, 7.81], [5.776, 8.367, 6.648], [6.665, 7.277, 4.083]], "Nb": [[6.713, 6.253, 9.097], [0.011, 9.522, 5.604], [10.513, 4.512, 11.241], [2.585, 5.02, 9.05], [0.874, 10.252, 8.583], [6.604, 2.883, 7.446], [1.346, 6.336, 3.794], [0.839, 7.232, 10.361], [8.558, 9.941, 2.916], [2.415, 7.37, 6.691], [4.491, 4.846, 5.817], [5.499, 3.517, 10.852], [9.867, 6.304, 5.286], [3.064, 11.214, 4.311], [0.443, 10.293, 0.684], [3.051, 1.882, 7.404], [0.811, 3.555, 5.155], [3.379, 0.727, 1.03], [3.85, 8.434, 10.341]], "O": [[1.357, 4.54, 3.454], [9.903, 9.568, 4.389], [4.058, 8.247, 7.001], [7.445, 2.752, 3.249], [2.487, 10.556, 0.307], [4.386, 0.89, 8.102], [10.697, 6.349, 0.171], [0.848, 8.442, 0.571], [5.569, 6.332, 5.497], [1.998, 8.914, 9.609], [4.592, 3.174, 6.961], [4.337, 8.57, 0.787], [7.664, 10.972, 4.155], [9.68, 1.518, 1.848], [2.508, 3.519, 5.789], [10.819, 10.488, 7.201], [6.34, 4.929, 7.89], [3.843, 2.121, 11.265], [1.158, 10.589, 4.639], [8.965, 4.134, 0.867], [8.45, 3.08, 7.536], [1.051, 0.812, 1.442], [7.656, 8.324, 2.894], [4.125, 4.466, 9.963], [6.457, 3.85, 5.581], [0.954, 5.155, 10.076], [6.104, 2.588, 9.257], [0.391, 5.396, 5.58], [6.937, 7.569, 7.621], [4.328, 4.38, 3.961], [1.483, 6.605, 8.153], [3.209, 1.158, 2.913], [6.216, 10.072, 7.103], [10.128, 3.715, 9.544], [6.75, 1.24, 6.643], [6.078, 8.744, 4.951], [6.855, 2.067, 0.525], [1.784, 0.496, 8.443], [3.33, 9.608, 3.391], [6.709, 4.869, 10.562], [0.315, 2.216, 3.846], [9.76, 5.527, 7.329], [6.949, 5.432, 3.303], [4.75, 0.002, 4.979], [11.157, 10.668, 10.28], [5.247, 7.245, 9.758], [2.354, 7.002, 2.407], [10.314, 10.077, 1.829], [5.096, 11.27, 1.034], [7.772, 10.753, 1.357], [4.547, 9.862, 9.483], [9.269, 4.44, 4.804], [5.157, 6.987, 2.919], [8.136, 6.87, 5.011], [1.585, 9.144, 7.098], [0.318, 3.455, 1.074], [2.917, 6.242, 5.133], [2.486, 0.987, 5.907], [2.765, 6.717, 10.414], [2.183, 3.298, 8.481], [8.485, 6.724, 9.471], [10.916, 8.137, 9.216], [1.21, 7.919, 5.128], [10.718, 6.739, 3.648], [11.137, 3.07, 6.768], [6.922, 11.237, 9.931], [5.068, 4.319, 1.3], [3.562, 5.639, 7.423], [10.157, 7.838, 6.503]]}}, "structure_relaxed_by_dft": {"cubic_cell_side_angstrom": 11.202, "positions_angstrom": {"Ga": [[8.131, 2.636, 1.618], [5.678, 10.948, 8.392], [6.312, 10.723, 5.477], [9.309, 7.168, 8.055], [3.704, 8.304, 2.286]], "Ge": [[5.099, 5.298, 2.715], [7.473, 4.03, 4.283], [11.202, 2.11, 2.029], [6.633, 0.282, 0.187], [9.867, 3.733, 7.711], [5.958, 7.984, 6.692], [6.783, 7.371, 3.834]], "Nb": [[6.812, 5.99, 9.291], [11.17, 9.366, 5.537], [10.278, 4.571, 11.064], [2.488, 5.053, 8.989], [0.796, 10.19, 8.468], [6.554, 2.741, 7.462], [1.425, 6.229, 3.798], [0.711, 7.213, 10.172], [8.539, 10.033, 2.816], [2.495, 7.415, 6.683], [4.468, 4.791, 5.894], [5.268, 3.407, 10.879], [9.819, 6.149, 5.199], [2.909, 0.063, 4.304], [0.493, 10.249, 0.655], [2.923, 1.951, 7.38], [0.957, 3.399, 5.129], [3.417, 0.562, 1.207], [3.886, 8.337, 10.05]], "O": [[1.587, 4.425, 3.472], [9.764, 9.549, 4.366], [4.179, 8.161, 7.132], [7.203, 2.765, 3.174], [2.479, 10.494, 0.234], [4.172, 0.826, 8.011], [10.657, 6.365, 0.256], [0.866, 8.418, 0.508], [5.593, 6.299, 5.902], [1.977, 8.836, 9.431], [4.566, 3.162, 7.067], [4.321, 8.362, 0.603], [7.472, 10.917, 4.057], [9.567, 1.543, 1.853], [2.617, 3.693, 5.899], [10.644, 10.347, 7.096], [6.528, 4.761, 8.005], [3.881, 1.999, 0.136], [1.163, 10.443, 4.532], [8.801, 4.181, 0.882], [8.42, 2.827, 7.351], [1.105, 0.867, 1.426], [7.684, 8.368, 2.665], [4.011, 4.362, 9.915], [6.375, 3.775, 5.622], [0.703, 5.195, 9.781], [6.009, 2.552, 9.258], [0.409, 5.221, 5.479], [7.348, 7.41, 7.72], [4.366, 4.44, 4.017], [1.416, 6.628, 8.003], [3.235, 1.361, 2.994], [6.313, 9.753, 7.103], [9.956, 3.551, 9.449], [6.475, 1.007, 6.746], [6.131, 8.598, 4.969], [6.723, 2.049, 0.531], [1.606, 0.571, 8.277], [3.259, 9.978, 2.823], [6.596, 4.785, 10.734], [0.278, 2.238, 3.759], [9.618, 5.413, 7.197], [6.827, 5.47, 3.278], [4.479, 10.916, 5.15], [11.04, 10.608, 10.178], [5.293, 7.148, 9.496], [2.424, 7.025, 2.472], [10.314, 10.094, 1.887], [5.146, 11.041, 1.036], [7.828, 10.748, 1.208], [4.585, 9.861, 9.427], [9.12, 4.359, 4.706], [5.111, 7.113, 2.929], [8.134, 6.863, 4.862], [1.663, 9.216, 6.965], [0.234, 3.508, 0.954], [2.985, 6.237, 5.181], [2.223, 1.319, 5.707], [2.668, 6.607, 10.277], [2.111, 3.244, 8.535], [8.655, 6.232, 9.593], [10.654, 8.085, 9.058], [1.252, 7.826, 5.107], [10.724, 6.629, 3.586], [11.104, 2.983, 6.699], [6.923, 11.187, 9.727], [4.787, 4.388, 1.329], [3.562, 5.642, 7.502], [10.137, 7.703, 6.385]]}}, "run_times": ["melt and quench on the learned potential PET-MAD-S 1.6 (with VASP's single points, to correct its pressure), 6 runs (97 to 104 atoms): 6,763 to 8,861 s each on 4 vCPUs (AMD EPYC).", "r²SCAN+rVV10 relaxation in VASP, 6 runs (97 to 104 atoms): 615 to 2,993 s each on 16 vCPUs (AMD EPYC).", "r²SCAN response to a field in VASP, 4 runs (97 to 104 atoms): 2,530 to 6,513 s each on 16 vCPUs (AMD EPYC, Intel Xeon).", "r²SCAN+rVV10 force constants in VASP, 4 runs (97 to 104 atoms): 837 to 2,164 s each on 16 vCPUs (AMD EPYC, Intel Xeon).", "r²SCAN+rVV10 elastic constants in VASP, 6 runs (97 to 104 atoms): 2,265 to 4,432 s each on 16 vCPUs (AMD EPYC, Intel Xeon).", "HSE06 levels in VASP, 4 runs (97 to 104 atoms): 294 to 443 s each on 16 vCPUs (AMD EPYC, Intel Xeon).", "r²SCAN optical spectrum in VASP, 4 runs (97 to 104 atoms): 956 to 1,664 s each on 16 vCPUs (AMD EPYC, Intel Xeon).", "r²SCAN response to a field in VASP (again, by damped steps, as the Born charges had missed their sum rule), 3 runs (97 to 104 atoms): 2,854 to 9,408 s each on 16 vCPUs (AMD EPYC, Intel Xeon)."]}